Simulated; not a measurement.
{"formula": "K2In2B2P4O16(OH)2", "space_group": "P-1", "property": "band gap", "method": {"name": "HSE06, without phonons or spin–orbit coupling, but for the values that name the coupling", "program": "dft"}, "notes": ["Coordinates of k are in the reciprocal axes of the conventional cell."], "structure": {"cell": {"a": 5.273, "b": 8.216, "c": 8.475, "alpha": 88.57, "beta": 79.77, "gamma": 87.03}, "sites": [["K", "2i", 0.2207, 0.3252, 0.1127], ["In", "2i", 0.2245, 0.8071, 0.2001], ["H", "2i", 0.0686, 0.8648, 0.5227], ["B", "2i", 0.3927, 0.7347, 0.5572], ["P", "2i", 0.282, 0.9332, 0.8118], ["P", "2i", 0.3058, 0.4254, 0.6981], ["O", "2i", 0.0229, 0.9785, 0.7578], ["O", "2i", 0.0583, 0.3699, 0.7996], ["O", "2i", 0.2392, 0.8058, 0.9481], ["O", "2i", 0.2205, 0.8157, 0.4569], ["O", "2i", 0.2449, 0.6045, 0.6496], ["O", "2i", 0.3689, 0.3239, 0.5423], ["O", "2i", 0.4129, 0.0811, 0.8557], ["O", "2i", 0.4694, 0.5853, 0.2108], ["O", "2i", 0.4669, 0.849, 0.6682]], "relaxed_in": "r²SCAN", "starting_structure": "a calculated one from the Materials Project"}, "values": {"band_gap_eV": 6.32, "gap_type": "indirect, but nearly direct", "valence_top_at": "zone-boundary point k = (0, 0.5, 0)", "conduction_bottom_at": "Γ", "least_direct_gap_eV": 6.34, "least_direct_gap_at": "Γ", "band_gap_with_spin_orbit_eV": 6.32}, "ground_state": {"method": "r²SCAN", "program": "dft", "energy_above_hull_meV_per_atom": 0, "band_gap_eV": 5.12, "magnetic_order": "none"}, "notes_on_the_results": {"notes": ["Spin–orbit coupling doesn't change the gap in r²SCAN on this structure, and so is taken not to change HSE06's."], "on_the_method": {"known_error": "In our tests on 19 crystals other than halides to which it gave over 6 eV, HSE06 missed the measured gap, mostly an edge of absorption, by 0.65 eV on average, and was usually too narrow."}}, "run_times": {"this_property": ["HSE06 single point with band energies (30 atoms, 18 k-points, bands at 7 k-points): 39 s on 16 vCPUs (AMD EPYC).", "r²SCAN+SOC single point with band energies (30 atoms, 32 k-points, with a search for the band edges over many further k-points): 34 s on 16 vCPUs (AMD EPYC).", "Together these used 19 vCPU-minutes.", "Of these, the runs added for a study of the band edges with spin–orbit coupling (methods run: r²SCAN+SOC) used 9.1 vCPU-minutes.", "A calculation may also rest on runs that weren't added for it."]}}